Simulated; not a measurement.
{"formula": "Y3(BO3)S3", "space_group": "P-1", "property": "lattice thermal conductivity", "of": {"temperature_K": 600}, "method": {"name": "the phonons' Boltzmann equation with three-phonon, four-phonon and isotope scattering, and wave-like tunnelling between branches, on forces from r²SCAN", "program": "The DFT code, phono3py 4.13 and FourPhonon 1.3, with our own scripts for the force constants", "known_error": "In our test of r²SCAN near 300 K on 7 crystals with such strongly damped phonons, it was typically a factor of 1.4 from the measured value, and mostly too low."}, "notes": ["The crystal is taken as perfectly ordered, and any mixing of its elements on one kind of site, as in a solid solution, would usually lower the conductivity, and greatly if their masses differ widely.", "The conductivity is a mean over directions, for the perfect lattice as it is at 0 K, whether or not that survives to this temperature.", "The force constants were fitted to the forces in 142 randomly displaced supercells, with Born charges found by perturbation theory with r²SCAN.", "The strongest bonds set the cubic forces' share, which says little of a loosely held atom.", "The carriers' medians are weighted by the heat that each mode carries, and that of the free path needn't be the product of the other two. These medians follow whichever modes still carry the heat, so more scattering can raise them.", "Branches are counted from the lowest at each wavevector.", "The phonons' mesh has 385 wavevectors, and a listed mode's share of the heat is that of all its equivalent wavevectors together. The modes nearest Γ also stand for the longer waves that the mesh misses, so their shares, and those of the lowest frequencies, depend on the mesh.", "Tunnelling between branches is in the conductivity, and is left out of the shares of the heat and of the medians.", "An element's sites are numbered in the order in which the structure lists them.", "Wavevectors q are in the reciprocal axes of the conventional cell.", "The remaining notes are on the crystal's structure and ground state.", "The gap in r²SCAN is typically 20 to 30% too narrow, by our tests."], "caution": "Some of these results are doubtful; see the notes after them.", "structure": {"cell": {"a": 3.924, "b": 7.533, "c": 11.094, "alpha": 91.28, "beta": 91.25, "gamma": 90.41}, "sites": [["Y", "2i", 0.2307, 0.1287, 0.1784], ["Y", "2i", 0.2269, 0.7364, 0.5064], ["Y", "2i", 0.2633, 0.64, 0.1483], ["B", "2i", 0.3912, 0.0616, 0.6466], ["O", "2i", 0.2655, 0.1333, 0.5424], ["O", "2i", 0.277, 0.9006, 0.6865], ["O", "2i", 0.3182, 0.8625, 0.3021], ["S", "2i", 0.2376, 0.1257, 0.9178], ["S", "2i", 0.2511, 0.4425, 0.3601], ["S", "2i", 0.2528, 0.6164, 0.8954]], "relaxed_in": "r²SCAN", "starting_structure": "a guess, made by putting other elements into another crystal's structure, and relaxing or resizing it with learned potentials"}, "values": {"conductivity_W_per_m_K": 1.7, "conductivity_by_axis_W_per_m_K": {"a": 2.0, "b": 1.5, "c": 1.7}, "principal_conductivities_W_per_m_K": [1.4, 1.7, 2.0], "isotopically_pure_conductivity_W_per_m_K": 1.7, "conductivity_in_100_nm_grains_W_per_m_K": 1.5, "conductivity_by_axis_within_one_100_nm_grain_W_per_m_K": {"a": 1.7, "b": 1.3, "c": 1.4}, "frequency_below_which_heat_is_carried_in_100_nm_grains_cm-1": {"50%": 66, "90%": 172}, "percent_of_heat_by_the_lowest_three_branches_in_100_nm_grains": 62, "lattice_thermal_diffusivity_mm2_per_s": 0.75, "isochoric_heat_capacity_MJ_per_m3_K": 2.32, "heat_carriers": {"median_free_path_nm": 13, "median_speed_km_per_s": 3.1, "median_lifetime_ps": 3.7, "percent_of_heat_capacity_that_carries_half_the_heat": 0.5}, "frequency_below_which_heat_is_carried_cm-1": {"50%": 58, "90%": 159}, "percent_of_heat_by_frequency_cm-1": {"0 to 25": 7, "25 to 50": 34, "50 to 75": 25, "75 to 100": 10, "100 to 125": 7, "125 to 150": 6, "150 to 175": 3, "175 to 200": 2, "200 to 225": 1, "225 to 250": 1, "over 250": 4}, "percent_of_heat_by_branch": {"1": 20, "2": 22, "3": 26, "4": 4, "5": 4, "6": 1, "7 to 60": 22}, "modes_that_carry_the_most_heat": [{"branch": 3, "at": "q = (0, 1/7, 0)", "equivalent_wavevectors": 2, "frequency_cm-1": 40, "speed_km_per_s": 6.2, "lifetime_ps": 13, "percent_of_heat": 4.5}, {"branch": 3, "at": "q = (1/11, 0, 0)", "equivalent_wavevectors": 2, "frequency_cm-1": 48, "speed_km_per_s": 6.1, "lifetime_ps": 8.8, "percent_of_heat": 3.7}, {"branch": 3, "at": "q = (0, 0, 1/5)", "equivalent_wavevectors": 2, "frequency_cm-1": 37, "speed_km_per_s": 6.1, "lifetime_ps": 11, "percent_of_heat": 3.3}, {"branch": 2, "at": "q = (0, 0, 1/5)", "equivalent_wavevectors": 2, "frequency_cm-1": 22, "speed_km_per_s": 3.7, "lifetime_ps": 19, "percent_of_heat": 2.1}, {"branch": 3, "at": "q = (1/11, 0, 1/5)", "equivalent_wavevectors": 2, "frequency_cm-1": 66, "speed_km_per_s": 6.2, "lifetime_ps": 5.9, "percent_of_heat": 1.9}, {"branch": 1, "at": "q = (0, 0, 1/5)", "equivalent_wavevectors": 2, "frequency_cm-1": 20, "speed_km_per_s": 3.5, "lifetime_ps": 18, "percent_of_heat": 1.7}, {"branch": 2, "at": "q = (0, 1/7, 0)", "equivalent_wavevectors": 2, "frequency_cm-1": 21, "speed_km_per_s": 3.4, "lifetime_ps": 15, "percent_of_heat": 1.5}, {"branch": 1, "at": "q = (1/11, 0, 0)", "equivalent_wavevectors": 2, "frequency_cm-1": 26, "speed_km_per_s": 3.4, "lifetime_ps": 11, "percent_of_heat": 1.5}], "heat_capacity_weighted_anharmonic_linewidth_percent_of_frequency": 4.6, "cubic_forces_at_classical_thermal_displacements_percent_of_harmonic": 19, "four_phonon_percent_of_heat_carrying_phonons_scattering": 12, "tunnelling_percent_of_conductivity": 26}, "ground_state": {"method": "r²SCAN", "program": "dft", "energy_above_hull_meV_per_atom": 15, "magnetic_order": "none"}, "notes_on_the_results": {"notes": ["The direction of the lowest principal value lies 34° from the normal to a and c.", "The conductivity would be 11% higher without four-phonon scattering, and unchanged in the relaxation-time approximation.", "Our own correction for the longest sound waves, which phono3py's mesh samples poorly, gives 12% of the conductivity.", "The grains' walls are taken to scatter every phonon. The conductivity in grains includes 0.45 W/(m K) of tunnelling, which was calculated again with the walls' scattering added to the modes' widths. The values by axis within one grain include tunnelling.", "Tunnelling isn't calculated again for the mean values without four-phonon scattering and with one isotope of each element, but is held at 0.45 W/(m K).", "By the fitted force constants, the lowest optical mode at Γ is 84 cm⁻¹, with 69% of its kinetic energy on Y (37% on Y2 and 21% on Y3) and 20% on S; and the lowest mode of the waves that double the cell, at q = (0, 0, 1/2), is 47 cm⁻¹, moving the atoms mostly along b, with 63% of its kinetic energy on Y (41% on Y2 and 14% on Y1), 18% on O and 15% on S (13% on S2). A mode can be low because its atoms are heavy, so these shares needn't show which atom is held most loosely.", "At 600 K its phonons are strongly damped. Heat then also shifts their frequencies, which is left out, and can change the value by a third or more.", "A separate calculation of its harmonic spectrum, by frozen waves, found no imaginary mode at its own wavevectors."]}, "run_times": {"this_property": ["Drawing of randomly displaced supercells: 3 s on 4 vCPUs (AMD EPYC).", "r²SCAN single point, 146 runs: from 7 s (60 atoms, 2×2×2 k-mesh) to 87 s (60 atoms, 10 k-points) on 16 vCPUs, summing to 67 min.", "r²SCAN DFPT permittivity and Born charges with their ground state (20 atoms, 48 k-points, further k-points of its own for the field's response): 74 s on 16 vCPUs (Intel Xeon).", "phono3py and FourPhonon, phonon Boltzmann transport with three-phonon scattering and randomly sampled four-phonon processes, after a fit of force constants to given forces (20 atoms, 385 three-phonon q-points): 13 min on 16 vCPUs (AMD EPYC).", "Together these used 22 vCPU-hours."]}}